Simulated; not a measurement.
{"formula": "CsUTiTe5", "space_group": "Pmma", "property": "Bader charges", "method": {"name": "r²SCAN+rVV10, with Bader's analysis of the density", "program": "our DFT code", "known_error": "In our tests on over 100 crystals, our DFT code's and VASP's mean charges of an element differed by 0.01 e in the median, and by about 0.3 e at most, in perchlorates, where our DFT code's match a calculation with all the electrons."}, "notes": ["Sites are numbered by element in the order of the structure's list, and are given only where an element's atoms differ by 0.05 e or more.", "A Bader charge is not an oxidation state: in a salt it's usually smaller, and in an alloy it also counts how the atoms share the space.", "Our own script averages the atoms' charges, and gives any maximum of the density on a bond between two like atoms of a non-metal or metalloid to those atoms.", "Electrons between the atoms, as in an electride, count as an atom's unless the density has a maximum there.", "The values leave out spin–orbit coupling.", "The remaining notes are on the crystal's structure and ground state.", "A partly filled 5f shell has several states in r²SCAN, and a calculation can end in one that is up to 0.1 eV per atom above the lowest, with another gap and another ranking of the magnetic orders. In our tests, r²SCAN's volumes for metals with moments on uranium ran from 4% too small to 7% too large.", "DFT can miss strong correlation in the 5f bands of uranium, so the real states at the Fermi level may be quite different.", "r²SCAN+rVV10 can give a metal moments that are too large, or that the real one lacks, and can choose the wrong order."], "caution": "The crystal's structure or ground state is in some doubt; see the notes after the results.", "values": {"mean_charges_e": {"Cs": 0.79, "U": 1.7, "Ti": 1.43, "Te": -0.78}, "charges_of_unlike_sites_e": {"Te1": -0.92, "Te2": -0.59, "Te3": -0.9}, "mean_basin_volumes_Å3": {"Cs": 37.5, "U": 22.0, "Ti": 10.9, "Te": 39.6}}, "structure": {"cell": {"a": 6.144, "b": 8.395, "c": 10.434}, "sites": [["Cs", "2e", 0.25, 0, 0.2148], ["U", "2f", 0.25, 0.5, 0.6692], ["Ti", "2b", 0, 0.5, 0], ["Te", "2f", 0.25, 0.5, 0.2219], ["Te", "4h", 0, 0.2479, 0.5], ["Te", "4k", 0.25, 0.2576, 0.8917]], "relaxed_in": "r²SCAN+rVV10", "starting_structure": "a calculated one from the Materials Project"}, "ground_state": {"method": "r²SCAN+rVV10", "program": "our DFT code", "energy_above_hull_meV_per_atom": 0, "magnetic_order": "antiferromagnetic", "kind_of_order_is_decided_in_this_method": false}, "notes_on_the_results": {"notes": ["The remaining notes are on the crystal's structure and ground state.", "The ground state's moments on uranium are the spins alone, without the orbital moments that spin–orbit coupling brings. The real moments on uranium, and their order, may be quite different, and in many such metals they vanish.", "The magnetic order is undecided, since the lowest states are too close to rank with confidence."]}, "run_times": {"this_property": ["Our DFT code, r²SCAN+rVV10 single point with Bader charges (32 atoms, 96 k-points, spin-polarised): 3.4 min on 16 vCPUs (AMD EPYC)."]}}